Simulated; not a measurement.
{"reaction": "TaF4(NHMe) → TaHF4 + HN=CH2", "what": "β-Hydride elimination from NHMe in tetrafluoro(methylamido)tantalum, in the gas", "ligands": {"NHMe": "methylamido"}, "about": "Each species is calculated as one uncharged molecule in vacuum, in its lowest form found, whatever its form in a real solid, liquid or vapour. Molecules are chosen to fill series, and some have never been made.", "series": ["β-Hydride elimination from X in TaF4X, in the gas"], "method": {"program": "The DFT code, in Gaussian basis sets, with all electrons and scalar relativity (X2C).", "structures": "Shapes, conformers and spins were searched with the learned potential OrbMol-v2. The lowest few of each spin were then relaxed in PBE0-D3(BJ), which also gave the harmonic vibrations. That used x2c-TZVPPall on C and H, and the energies' basis on other atoms.", "energies": "Single points on those structures, each with a search for lower electronic states, in x2c-TZVPPall (quadruple zeta from K on) with added diffuse functions, and with no counterpoise correction. Open shells are unrestricted, and so is a singlet where that lowers it. Each species has the spin that is lowest in ωB97M-V, which is the main method. ωB97M(2) is a double hybrid.", "CCSD(T)": "On restricted Hartree–Fock orbitals, in x2c-TZVPPall, plus MP2's change on going to x2c-QZVPPall with added diffuse functions. Hf to Hg instead have cc-pwCVTZ-PP and cc-pwCVQZ-PP, with core potentials. The valence is correlated, with any shells just under it, and the rest is frozen. It isn't extrapolated to a complete basis.", "thermal_terms": "An ideal gas at 1 bar, of rigid rotors with PBE0-D3(BJ)'s unscaled harmonic vibrations. The entropy of modes under about 100 cm⁻¹ is damped by Grimme's formula. Only one conformer counts, so entropies and free energies of floppy molecules are rough. All the methods share these terms, and the spin–orbit shift.", "charges_and_bond_orders": "Intrinsic charges and spin populations come from the DFT code's own form of intrinsic atomic orbitals, and bond orders are Wiberg–Mayer indices in similar orbitals.", "spin_orbit_coupling": "Its shift is that of self-consistent two-component PBE0, in a triple-zeta basis with spin–orbit core potentials on heavy atoms. A light degenerate radical has its first-order lowering instead, and a free F, Cl or Br atom has its hydride's shift plus that lowering (an atom's from the DFT code's built-in PBE atom)."}, "check_against_measurements": "This kind of step is unchecked, as the check had no such case. On 16 measured enthalpies of reductive elimination (of H2, CH4, SiH4 or a halogen, mostly from groups 13 and 14), ωB97M-V is off by a mean of 11 kJ/mol (3.7%), and passes the marks that were set beforehand.", "check_of_the_search": "Of 139 random reactions that were searched again, with 2.5 times the effort and other random starts, 0 of 263 species and 2 of 32 saddles came out over 4 kJ/mol lower. The largest fall in a barrier was 41 kJ/mol (13%). The reaction enthalpies moved by a mean of 0.1 kJ/mol (0.04%). That leaves out 1 whose repeat hadn't ended.", "products_less_reactants": {"enthalpy_at_298_K_kJ_per_mol": {"ωB97M-V": 229.4, "PBE0-D3(BJ)": 241.3, "r²SCAN-D4": 240.0, "ωB97M(2)": 234.8, "CCSD(T)": 231.7}, "agreement": "The 5 values agree on its sign. They span 12 kJ/mol, or 5% of ωB97M-V's.", "its_parts_kJ_per_mol": {"ωB97M-V electronic energy": 246.2, "spin–orbit shift": -0.4, "PBE0-D3(BJ) zero-point energy": -18.0, "heating to 298 K": 1.7}, "PBE0-D3(BJ)_entropy_at_298_K_J_per_mol_K": 160, "ωB97M-V_Gibbs_energy_at_1_bar_kJ_per_mol": {"298 K": 182, "500 K": 149, "700 K": 117}, "D3(BJ)_dispersion's_part_of_PBE0's_value_kJ_per_mol": 7.9}, "barrier": {"path": "One step, in the reactant's spin, in which a hydrogen moves from the ligand's β carbon to the centre, through a four-membered ring. No other mechanism was searched, and one may be faster.", "search": "It's the lowest found in 16 tries with the learned potential OrbMol-v2, refined in PBE0-D3(BJ). It was followed downhill to both sides in PBE0-D3(BJ) too.", "check_against_measurements": "This reaction counts as unchecked, as the check had too few cases like it. A check on 9 measured activation energies (of β-hydride elimination from alkyls of B, Al and Ga, and of the decay of SiH4, Si2H6 and GeH4) missed its marks, as only 5 gave a saddle in PBE0. With ωB97M-V added for such saddles, 9 of the same cases give one, and ωB97M-V is off by a mean of 10 kJ/mol (6.3%), and most on Si2H6, whose saddle lies under its products. Its changes between like molecules are 83% off, and too few are clear for a verdict.", "notes": ["In enthalpy the saddle lies below the separate products, so parting those takes more than this barrier."], "from_the_separate_reactants_to_the_saddle_without_tunnelling": {"enthalpy_at_298_K_kJ_per_mol": {"ωB97M-V": 196.0, "PBE0-D3(BJ)": 205.6, "r²SCAN-D4": 197.9, "ωB97M(2)": 198.1, "CCSD(T)": 198.7}, "agreement": "The 5 values agree on its sign. They span 10 kJ/mol, or 5% of ωB97M-V's.", "its_parts_kJ_per_mol": {"ωB97M-V electronic energy": 209.3, "spin–orbit shift": 0.2, "PBE0-D3(BJ) zero-point energy": -11.8, "heating to 298 K": -1.7}, "PBE0-D3(BJ)_entropy_at_298_K_J_per_mol_K": -6, "ωB97M-V_Gibbs_energy_at_1_bar_kJ_per_mol": {"298 K": 198, "500 K": 199, "700 K": 201}, "D3(BJ)_dispersion's_part_of_PBE0's_value_kJ_per_mol": -1.5}, "saddle_in_PBE0-D3(BJ)": {"imaginary_wavenumber_cm⁻¹": 308, "breaking": [{"bond": "C–H", "length_Å": 1.984, "order": 0.16}, {"bond": "Ta–N", "length_Å": 2.262, "order": 0.42}], "forming": [{"bond": "Ta–H", "length_Å": 1.844, "order": 0.59}], "moving_hydrogen's_intrinsic_charge_e": -0.28, "centre's_intrinsic_charge_e": 2.03, "atoms_Å": "Ta 0.000 0.000 0.000; F 1.500 -0.382 -1.013; F 0.533 -0.316 1.772; F 0.348 1.844 0.107; F -0.830 -1.644 -0.331; C -2.648 0.640 -0.018; N -1.923 0.566 1.048; H -1.149 0.589 -1.317; H -2.899 -0.274 -0.546; H -3.161 1.551 -0.331; H -1.823 1.461 1.519"}}, "rates": {"method": "Transition-state theory for this one path, with no tunnelling or recrossing. It's capped where the step or its reverse would outrun the collisions of hard spheres 5 Å across. It's the forward rate alone, in the high-pressure limit, so a small molecule at a reactor's pressure can be far slower, and a surface far faster. The rates aren't checked against measurements, and an error of 10 kJ/mol changes one 8-fold at 300 °C. The methods share their entropies, whose error can be tenfold too, and isn't in the spread.", "200 °C": {"log10_of_the_rate_per_s": {"ωB97M-V": -9.0, "PBE0-D3(BJ)": -10.0, "r²SCAN-D4": -9.2, "ωB97M(2)": -9.2, "CCSD(T)": -9.3}, "spread_across_methods_in_powers_of_ten": 1.1, "in_ωB97M-V": {"set_by": "the saddle", "ΔH_kJ_per_mol": 195, "log10_of_the_prefactor_of_exp(−ΔH/RT)_per_s": 12.5}}, "300 °C": {"log10_of_the_rate_per_s": {"ωB97M-V": -5.1, "PBE0-D3(BJ)": -6.0, "r²SCAN-D4": -5.3, "ωB97M(2)": -5.3, "CCSD(T)": -5.4}, "spread_across_methods_in_powers_of_ten": 0.9, "in_ωB97M-V": {"set_by": "the saddle", "ΔH_kJ_per_mol": 195, "log10_of_the_prefactor_of_exp(−ΔH/RT)_per_s": 12.6}}, "400 °C": {"log10_of_the_rate_per_s": {"ωB97M-V": -2.4, "PBE0-D3(BJ)": -3.2, "r²SCAN-D4": -2.6, "ωB97M(2)": -2.6, "CCSD(T)": -2.6}, "spread_across_methods_in_powers_of_ten": 0.7, "in_ωB97M-V": {"set_by": "the saddle", "ΔH_kJ_per_mol": 194, "log10_of_the_prefactor_of_exp(−ΔH/RT)_per_s": 12.6}}}, "species": [{"species": "TaF4(NHMe)", "name": "tetrafluoro(methylamido)tantalum", "formula": "CH4F4NTa", "spin": "singlet", "starts_relaxed": {"by the learned potential": 24, "by DFT, until clearly higher": 1}, "in_PBE0-D3(BJ)": {"bonds_to_the_centre": [{"ligand": "F", "count": 2, "distances_Å": {"Ta–F": 1.879}, "bond_order": 0.79, "relaxed_force_constant_N_per_m": 429, "ligand's_intrinsic_charge_e": -0.48}, {"ligand": "F", "count": 2, "distances_Å": {"Ta–F": 1.863}, "bond_order": 0.8, "relaxed_force_constant_N_per_m": 449, "ligand's_intrinsic_charge_e": -0.47}, {"ligand": "NHMe", "count": 1, "distances_Å": {"Ta–N": 1.937}, "bond_order": 1.14, "relaxed_force_constant_N_per_m": 422, "ligand's_intrinsic_charge_e": -0.19}], "angles_degrees": {"F–Ta–F": [91, 125, 175], "F–Ta–N": [87, 88, 118]}, "centre's_charge_e": {"intrinsic": 2.11, "Bader": 3.12}, "dipole_moment_D": 2.95, "highest_filled_level_eV": -8.23, "orbital_gap_eV": 6.09, "zero_point_energy_kJ_per_mol": 166.4, "entropy_at_298_K_J_per_mol_K": 407, "strongest_harmonic_infrared_bands_[cm⁻¹,km/mol]": [[555, 86], [645, 342], [682, 174], [1142, 107], [3041, 51]], "atoms_Å": "Ta 0.000 0.000 0.000; F -0.117 -0.037 -1.875; F -0.025 0.084 1.879; F 1.329 1.303 -0.079; F 0.318 -1.835 0.048; C -2.807 0.872 -1.008; N -1.842 0.596 0.042; H -2.355 0.684 -1.979; H -3.687 0.232 -0.908; H -3.131 1.915 -0.975; H -2.216 0.751 0.970"}}, {"species": "TaHF4", "name": "tetrafluorohydridotantalum", "formula": "HF4Ta", "spin": "singlet", "starts_relaxed": {"by the learned potential": 16, "by DFT, until clearly higher": 3}, "in_PBE0-D3(BJ)": {"bonds_to_the_centre": [{"ligand": "H", "count": 1, "distances_Å": {"Ta–H": 1.739}, "bond_order": 0.87, "relaxed_force_constant_N_per_m": 226, "ligand's_intrinsic_charge_e": -0.2}, {"ligand": "F", "count": 2, "distances_Å": {"Ta–F": 1.866}, "bond_order": 0.83, "relaxed_force_constant_N_per_m": 464, "ligand's_intrinsic_charge_e": -0.46}, {"ligand": "F", "count": 2, "distances_Å": {"Ta–F": 1.841}, "bond_order": 0.87, "relaxed_force_constant_N_per_m": 496, "ligand's_intrinsic_charge_e": -0.44}], "angles_degrees": {"F–Ta–F": [93, 126, 166], "F–Ta–H": [83, 117]}, "centre's_charge_e": {"intrinsic": 2.01, "Bader": 3.01}, "dipole_moment_D": 0.17, "highest_filled_level_eV": -10.06, "orbital_gap_eV": 7.68, "zero_point_energy_kJ_per_mol": 43.2, "entropy_at_298_K_J_per_mol_K": 340, "strongest_harmonic_infrared_bands_[cm⁻¹,km/mol]": [[223, 20], [669, 298], [733, 31], [757, 193], [1976, 124]], "atoms_Å": "Ta 0.000 0.000 0.000; H -0.518 0.851 -1.426; F -0.108 1.696 0.771; F -1.320 -0.689 1.082; F 1.815 -0.125 0.281; F -0.030 -1.471 -1.148"}}, {"species": "HN=CH2", "name": "methanimine", "formula": "CH3N", "smiles": "C=N", "spin": "singlet"}], "run_times": ["search over shapes, conformers and spins, with the learned potential OrbMol-v2, 3 runs (5 to 11 atoms): 14 to 41 s each on 4 vCPUs (AMD EPYC).", "PBE0-D3(BJ) relaxations and vibrations, in the DFT code (11 atoms): 184 s on 8 vCPUs (AMD EPYC).", "single points in four functionals, with PBE0's charges and bond orders, in the DFT code, 2 runs (11 atoms): 102 to 117 s each on 8 vCPUs (AMD EPYC).", "PBE0-D3(BJ) relaxations and vibrations, in the DFT code, 2 runs (5 to 6 atoms): 31 to 268 s each on 4 vCPUs (AMD EPYC).", "single points in four functionals, with PBE0's charges and bond orders, in the DFT code, 2 runs (5 to 6 atoms): 21 to 64 s each on 4 vCPUs (AMD EPYC).", "PBE0 single points without and with spin–orbit coupling, in the DFT code, 4 runs (5 to 11 atoms): 6 to 17 s each on 4 vCPUs (AMD EPYC).", "CCSD(T) in a triple-zeta basis, and MP2 in a quadruple-zeta one, in the DFT code, 2 runs (11 atoms): 186 to 212 s each on 16 vCPUs (AMD EPYC).", "CCSD(T) in a triple-zeta basis, and MP2 in a quadruple-zeta one, in the DFT code (6 atoms): 41 s on 8 vCPUs (AMD EPYC).", "CCSD(T) in a triple-zeta basis, and MP2 in a quadruple-zeta one, in the DFT code (5 atoms): 10 s on 4 vCPUs (AMD EPYC).", "search for the saddle point, with the learned potential OrbMol-v2 (11 atoms): 169 s on 4 vCPUs (AMD EPYC).", "PBE0-D3(BJ) saddle search and vibrations, in the DFT code (11 atoms): 709 s on 8 vCPUs (AMD EPYC)."]}